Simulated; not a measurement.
{"formula": "V3S", "space_group": "P4_2/nbc", "property": "core-level shift in X-ray photoemission", "of": {"line": "V 2p", "reference": "vanadium, in space group 229"}, "method": {"name": "r²SCAN without spin–orbit coupling, with a core electron lifted to the Fermi level on one atom in a supercell of 64 atoms, and the valence electrons relaxed (ΔSCF). Our own script subtracts the reference crystal's result", "program": "VASP 6.6.1", "known_error": "In our tests on 43 lines of metals it missed the measured shifts by 0.3 eV on average, and Pd's and Pt's in intermetallics were about 0.6 too high."}, "notes": ["The sites of V are numbered as the structure lists them, and a value without a site is the mean over its atoms.", "A positive shift is a higher binding energy than the reference's. The initial-state part is from the level's depth in the ground state, and the screening part is positive where the hole is screened less well than in the reference. Satellites, vibrations and surfaces are left out.", "The level's depth is from the crystal's own cell, and the screening part from two runs of the supercell with the same settings, with the hole and without. There the hole's atom is a species of its own, and the others may have softer PAW files.", "The reference was calculated at its measured structure."], "structure": {"origin_choice": 2, "cell": {"a": 9.277, "c": 4.624}, "sites": [["V", "8h", 0.6026, 0.25, 0], ["V", "8j", 0.0471, 0.0471, 0.25], ["V", "8j", 0.6603, 0.6603, 0.25], ["S", "8i", 0.541, 0.25, 0.5]], "relaxed_in": "r²SCAN", "starting_structure": "a calculated one from the Materials Project"}, "values": {"binding_energy_from_the_fermi_level_eV": 512.64, "binding_energy_shift_eV": 0.54, "initial_state_part_eV": 0.51, "screening_part_eV": 0.03, "binding_energy_from_the_fermi_level_by_site_eV": {"V1": 512.65, "V2": 512.65, "V3": 512.62}, "binding_energy_shift_by_site_eV": {"V1": 0.55, "V2": 0.55, "V3": 0.52}, "initial_state_part_by_site_eV": {"V1": 0.56, "V2": 0.53, "V3": 0.45}, "screening_part_by_site_eV": {"V1": -0.02, "V2": 0.02, "V3": 0.07}, "counted_from": "the Fermi level", "reference_counted_from": "the Fermi level"}, "ground_state": {"method": "r²SCAN", "program": "our DFT code", "energy_above_hull_meV_per_atom": 32, "magnetic_order": "none"}, "run_times": {"this_property": ["VASP, r²SCAN ground state with its core levels, 2 runs: 14 s (1 atom, 25×25×25 k-mesh) and 12 min (32 atoms, 216 k-points) on 16 vCPUs (AMD EPYC).", "VASP, r²SCAN ΔSCF core-level binding energy from a ground state and a core-hole run, 4 runs: from 2.9 min (27 atoms, 4×4×4 k-mesh) to 30 min (64 atoms, 36 k-points) on 16 vCPUs, summing to 83 min.", "Together these used 25 vCPU-hours.", "Its runs, timed or not, include those on its reference."]}}